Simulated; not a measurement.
{"formula": "Cu2AgAu2Ga2", "space_group": "C2/m", "property": "Bader charges", "method": {"name": "r²SCAN, with Bader's analysis of the density", "program": "our DFT code", "known_error": "In our tests on over 100 crystals, our DFT code's and VASP's mean charges of an element differed by 0.01 e in the median, and by about 0.3 e at most, in perchlorates, where our DFT code's match a calculation with all the electrons."}, "notes": ["A Bader charge is not an oxidation state: in a salt it's usually smaller, and in an alloy it also counts how the atoms share the space.", "Our own script averages the atoms' charges, and gives any maximum of the density on a bond between two like atoms of a non-metal or metalloid to those atoms.", "Electrons between the atoms, as in an electride, count as an atom's unless the density has a maximum there.", "The values leave out spin–orbit coupling."], "values": {"mean_charges_e": {"Cu": 0.05, "Ag": 0.06, "Au": -0.52, "Ga": 0.45}, "mean_basin_volumes_Å3": {"Cu": 12.1, "Ag": 16.4, "Au": 19.8, "Ga": 13.1}}, "structure": {"cell": {"a": 8.948, "b": 3.382, "c": 7.051, "beta": 94.17}, "sites": [["Cu", "4i", 0.1407, 0, 0.4509], ["Ag", "2a", 0, 0, 0], ["Au", "4i", 0.2734, 0, 0.8186], ["Ga", "4i", 0.4432, 0, 0.3066]], "relaxed_in": "r²SCAN", "starting_structure": "a calculated one from the Alexandria database"}, "ground_state": {"method": "r²SCAN", "program": "our DFT code", "energy_above_hull_meV_per_atom": 73, "magnetic_order": "none"}, "run_times": {"this_property": ["Our DFT code, r²SCAN single point with Bader charges (7 atoms, 800 k-points): 63 s on 4 vCPUs (Intel Xeon)."]}}